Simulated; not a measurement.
{"formula": "Sc3SnC", "space_group": "Pm-3m", "property": "surface energy and work function", "of": {"face": "(1 1 0)", "terminations": ["ScSnC, with 2 Sc at 1.60 Å beneath it as cut", "2 Sc, with ScSnC at 1.60 Å beneath it as cut"]}, "method": {"name": "r²SCAN on a slab", "program": "dft", "known_error": "In our r²SCAN tests, work functions were 0.2 eV too low on average and up to 0.7 (37 faces of 16 crystals), and five elements' mean surface energies within 21% of measurement; compounds' are untested."}, "notes": ["The surface stress is rough: in our test on one face of a metal, it went from 0.8 to 1.9 N/m with the mesh and the thickness.", "The cut breaks 20.7 Sc–Sc (3.20 Å), 20.7 Sc–Sn (3.20 Å) and 6.9 Sc–C (2.26 Å) bonds per nm², for the two new faces together.", "The slab's two sides differ, so its energy and stress are their means, and any pair of numbers is in the order of the terminations.", "The slab is bare and stoichiometric. A learned potential (PET-OMat) chose its cut and starting positions, from which r²SCAN relaxed it, with its middle held. A reconstruction may have been missed, and no other thickness was tried.", "The values leave out spin–orbit coupling."], "values": {"mean_surface_energy_J_per_m2": 1.98, "work_function_eV": [4.21, 3.06], "mean_tensile_surface_stress_averaged_over_directions_N_per_m": 1.4, "outer_atoms_move_out_from_slab_middle_A": [{"Sc": 0.19, "Sn": -0.18, "C": -0.14}, {"Sc": -0.04}]}, "structure": {"cell": {"a": 4.523}, "sites": [["Sc", "3c", 0, 0.5, 0.5], ["Sn", "1a", 0, 0, 0], ["C", "1b", 0.5, 0.5, 0.5]], "relaxed_in": "r²SCAN", "starting_structure": "a calculated one from the Materials Project", "slab": {"atoms": 25, "thickness_A": 16.0, "surface_cell": {"a": 4.52, "b": 6.4, "gamma": 90.0}}}, "ground_state": {"method": "r²SCAN", "program": "dft", "energy_above_hull_meV_per_atom": 0, "magnetic_order": "none"}, "notes_on_the_results": {"notes": ["Another cut of this face gives 1.77 J/m²."]}, "run_times": {"this_property": ["The learned potential PET-OMat, first guess at the structure, which DFT may not use (5 atoms): 9 s on 4 vCPUs (AMD EPYC).", "The learned potential PET-OMat, screening and relaxations of candidate slabs, 3 runs (at most 112 atoms): from 26 s (1 face) to 79 s (7 faces) on 16 vCPUs (AMD EPYC), summing to 2.3 min.", "r²SCAN relaxation in a fixed cell, 5 runs (cell with vacuum): from 13 s (15 atoms, 64 k-points, 4 steps) to 1.8 min (60 atoms, 24 k-points, 6 steps) on 16 vCPUs (AMD EPYC), summing to 4.6 min.", "r²SCAN single point, 4 runs: from 15 s (5 atoms, 2,160 k-points) to 36 s (15 atoms, 144 k-points, cell with vacuum) on 4 vCPUs (AMD EPYC), summing to 1.9 min.", "r²SCAN single point, 5 runs: from 35 s (10 atoms, 1,125 k-points) to 91 s (60 atoms, 45 k-points, cell with vacuum) on 16 vCPUs (AMD EPYC), summing to 4.3 min.", "Together these used 3.1 vCPU-hours.", "These runs were for 5 cuts of its faces together."]}}